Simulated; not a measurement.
{"material": "amorphous SiO₂/largely crystalline HfO₂ with an oxide layer of 75% Ge and 25% B", "family": "dipole layers between amorphous silica and largely crystalline hafnia", "design": {"dopant": "Ge", "codopant": "B", "share": 25}, "added_cations_1e14_per_cm2": {"B": 1.81, "Ge": 5.44}, "method": "Learned potentials made this structure. NEP89 quenched the two films, and PET-MAD relaxed them, and then, with every mass set to 25 u, melted the middle of the stack at 5000 K, held it at 3200 K for 4.5 ps, cooled it to 1400 K in 9 ps and then to 100 K, and relaxed it. r²SCAN at 500 eV (PAW, Γ point, dipole correction) then relaxed it for up to 12 steps, towards 0.12 eV/Å. Atoms tagged 0 stayed where the potentials put them, and those tagged 2 moved as one body. The undoped stacks' and crystalline oxides' values were calculated beforehand in the DFT code, with the same PAW files. A threshold shift is the vacuum step of a blank, which is the same stack with a layer of HfO₂, less this stack's.", "check_against_measurements": "This method missed its check: for six elements, differences between mean shifts were 0.32 V off, where 0.25 was allowed and predicting no change gives 0.44. That supports a large change's direction, and not its size. The other quantities are unchecked. No measured shift was compared for B. No measured shift was compared for Ge.", "limits": "There is no silicon channel, gate metal or fixed charge, and the layer was put at the interface by hand. The potentials have no explicit long-range electrostatics. PET-MAD's energies favour large dipoles more than r²SCAN's do, so it probably exaggerates differences between layers. The slab's free faces can set its gap. The melt's height is fixed by an assumed volume for each oxide, which the added thickness mostly repeats.", "note": "This is one small glass. Its step scatters from glass to glass by 0.6 to 1.2 V, depending on the layer, so only the mean of many is a prediction. A state's shares are as the DFT code divides it among the atoms, and another division would give other shares.", "zero_of_the_shifts": "The blank only adds HfO₂ to HfO₂, which should shift nothing, yet its vacuum step lies 0.26 ± 0.05 V from that of the stack with no layer, for an unknown cause. So the zero of these shifts is unsure by about that much, and those from the blank were mostly more negative than the measured ones. This layer's mean shift is negative from the blank and positive from the stack with no layer, so the calculation doesn't show which way it moves a threshold.", "threshold_shift_of_all_cells_V": {"mean": -0.161, "standard_error": 0.087, "cells": 124, "mean_from_the_stack_with_no_layer": 0.099}, "r2SCAN": {"vacuum_step_hafnia_less_silica_eV": -0.707, "slab_gap_eV": 3.493, "highest_filled_state_shares": {"O": 0.94, "Si": 0.0, "Hf": 0.06, "B": 0.0, "Ge": 0.0}, "lowest_empty_state_shares": {"O": 0.56, "Si": 0.04, "Hf": 0.08, "B": 0.01, "Ge": 0.31}, "threshold_shift_V": -0.878, "largest_force_left_eV_per_angstrom": 0.092, "dopants": {"B": {"effective_coordination_number": 2.97, "oxygen_bond_angstrom": 1.379, "share_of_its_oxygens_on_Si": 0.0, "share_of_its_oxygens_on_Hf": 0.67}, "Ge": {"effective_coordination_number": 4.11, "oxygen_bond_angstrom": 1.761, "share_of_its_oxygens_on_Si": 0.5, "share_of_its_oxygens_on_Hf": 0.36}}, "Si_O_Si_bridges": 42, "oxygens_on_one_Si": 12, "O_O_bonds": 0}, "structure_from_the_learned_potentials": {"cell_angstrom": [10.5, 10.5, 29.0], "elements": "O O Si O O O O Si O O O Si O O O Si O Si Si O O O O O O O Si O Si Si O O O Si O O Si O Si O Si O O O O Si O O Si O Si O O O O Si O O Si O O Si Si O O Si Si O Si Si O O O Hf O Hf O Hf Hf Hf Hf Hf O O O O O Hf O O O O O O O Hf O Hf O Hf O Hf O O Hf O Hf O Hf O O O Hf O O O O Hf O O O O O Hf O Hf Hf O O O Hf O Hf O O O O Hf O Hf O O O O O O O B O Ge O O O O O Ge B O O Ge Ge O O Ge O O Ge", "tags": "01110110011110011111010011011001010100000110011000001100011110110000110111122212122222121112121122212221112212111122212212121121121111112222212111111111111111111111111", "positions_angstrom": [[8.967, 6.445, 8.424], [6.119, 7.36, 12.518], [2.087, 2.743, 11.923], [5.063, 6.737, 9.988], [9.405, 0.626, 8.31], [1.108, 8.272, 11.507], [9.321, 4.964, 10.561], [9.169, 3.607, 6.555], [5.308, 5.463, 5.596], [6.996, 4.865, 11.449], [7.29, 9.705, 12.772], [6.73, 10.197, 11.342], [5.682, 0.874, 11.619], [7.286, 8.563, 8.187], [1.901, 3.538, 7.837], [1.448, 9.842, 11.137], [8.007, 0.146, 10.456], [2.032, 4.37, 9.225], [9.417, 10.376, 9.711], [2.642, 9.754, 10.021], [4.008, 9.13, 7.676], [3.6, 4.752, 9.366], [6.119, 5.39, 8.029], [0.86, 5.498, 9.097], [3.095, 1.596, 11.317], [7.783, 7.896, 14.527], [3.455, 10.267, 8.672], [0.713, 2.39, 12.69], [2.218, 7.594, 12.457], [6.698, 5.622, 6.477], [3.082, 10.198, 5.514], [0.213, 0.241, 10.605], [2.336, 0.606, 7.848], [6.616, 8.474, 13.599], [7.866, 4.524, 6.13], [9.965, 0.827, 14.279], [9.377, 0.523, 6.683], [7.292, 7.122, 6.121], [1.704, 3.716, 6.234], [3.676, 7.601, 5.381], [1.979, 0.696, 6.253], [1.66, 10.368, 12.707], [5.786, 9.077, 10.637], [3.804, 6.419, 7.561], [4.608, 0.813, 9.195], [5.762, 4.029, 11.999], [6.158, 3.145, 13.315], [8.884, 2.026, 6.23], [8.414, 7.812, 9.098], [9.402, 3.874, 8.14], [4.685, 5.792, 8.752], [0.396, 0.261, 6.105], [1.697, 3.589, 10.607], [9.375, 3.984, 17.956], [2.661, 4.949, 5.671], [9.754, 5.168, 9.045], [0.123, 4.007, 5.872], [8.95, 6.197, 12.77], [10.315, 2.448, 14.031], [1.991, 6.007, 12.576], [7.899, 7.235, 10.541], [7.172, 8.71, 6.554], [8.253, 5.859, 11.374], [5.163, 3.129, 10.775], [8.358, 9.813, 6.184], [4.127, 9.036, 6.06], [3.829, 6.07, 5.978], [2.122, 2.226, 5.677], [5.159, 7.713, 11.25], [4.608, 1.601, 10.671], [5.762, 9.239, 5.888], [9.631, 8.81, 9.374], [10.021, 6.274, 15.346], [0.508, 2.843, 17.468], [2.117, 4.088, 18.147], [4.05, 9.22, 22.084], [0.548, 5.339, 23.564], [2.297, 1.384, 23.188], [7.477, 2.842, 17.988], [7.545, 3.976, 22.094], [5.869, 5.351, 19.518], [2.298, 6.636, 23.192], [9.288, 5.386, 21.613], [7.55, 7.784, 23.619], [9.286, 0.136, 21.601], [0.548, 7.782, 23.615], [9.031, 9.423, 17.695], [0.547, 3.973, 22.09], [7.632, 1.39, 19.436], [10.292, 9.195, 15.358], [2.632, 1.891, 17.1], [5.8, 8.106, 21.804], [5.798, 4.186, 17.84], [2.297, 5.385, 21.609], [0.693, 4.649, 19.899], [10.09, 7.6, 16.842], [7.545, 2.531, 23.617], [7.547, 9.222, 22.085], [9.294, 2.86, 21.801], [8.8, 0.145, 15.972], [9.297, 8.106, 21.8], [0.546, 9.221, 22.086], [7.542, 0.089, 23.559], [10.206, 6.886, 18.657], [7.159, 8.042, 18.382], [2.317, 9.569, 18.004], [9.293, 1.386, 23.187], [5.796, 2.86, 21.803], [2.161, 0.246, 19.516], [5.799, 5.388, 21.611], [0.462, 9.602, 20.008], [5.707, 9.504, 17.818], [9.292, 5.406, 19.483], [3.451, 5.776, 14.944], [4.049, 0.086, 23.558], [2.299, 2.857, 21.798], [0.548, 2.529, 23.61], [9.351, 0.197, 19.344], [5.795, 0.137, 21.599], [4.048, 7.781, 23.615], [7.53, 4.076, 19.837], [2.298, 8.107, 21.8], [7.497, 9.438, 19.892], [5.799, 6.635, 23.197], [3.882, 1.429, 19.592], [4.084, 2.984, 18.296], [5.795, 1.382, 23.188], [9.291, 1.436, 17.429], [4.069, 8.167, 16.423], [0.539, 0.089, 23.557], [5.731, 0.331, 19.435], [5.697, 1.742, 17.964], [3.348, 7.914, 18.439], [4.208, 0.532, 15.946], [7.548, 2.477, 15.902], [8.952, 3.196, 13.608], [7.544, 5.339, 23.575], [9.296, 6.637, 23.196], [4.044, 2.529, 23.617], [4.048, 3.973, 22.091], [2.295, 0.134, 21.605], [8.095, 7.124, 16.982], [4.047, 5.339, 23.566], [4.003, 9.301, 19.94], [5.273, 7.054, 18.63], [0.397, 2.95, 15.463], [2.098, 8.202, 14.045], [2.922, 0.891, 16.178], [1.709, 7.264, 16.762], [7.444, 3.452, 14.474], [7.314, 5.143, 14.88], [7.58, 6.591, 19.686], [2.456, 6.261, 19.121], [0.613, 1.53, 19.087], [6.96, 10.266, 15.756], [3.267, 5.085, 13.349], [1.801, 5.076, 19.126], [1.87, 0.431, 15.448], [2.898, 3.416, 13.178], [5.284, 9.664, 16.014], [2.825, 7.34, 15.458], [4.247, 4.133, 19.934], [3.687, 7.937, 11.91], [8.545, 6.316, 14.466], [5.277, 8.903, 14.399], [4.697, 5.19, 12.4], [0.923, 10.078, 14.288]]}, "structure_after_r2SCAN": {"cell_angstrom": [10.5, 10.5, 29.0], "elements": "O O Si O O O O Si O O O Si O O O Si O Si Si O O O O O O O Si O Si Si O O O Si O O Si O Si O Si O O O O Si O O Si O Si O O O O Si O O Si O O Si Si O O Si Si O Si Si O O O Hf O Hf O Hf Hf Hf Hf Hf O O O O O Hf O O O O O O O Hf O Hf O Hf O Hf O O Hf O Hf O Hf O O O Hf O O O O Hf O O O O O Hf O Hf Hf O O O Hf O Hf O O O O Hf O Hf O O O O O O O B O Ge O O O O O Ge B O O Ge Ge O O Ge O O Ge", "tags": "01110110011110011111010011011001010100000110011000001100011110110000110111122212122222121112121122212221112212111122212212121121121111112222212111111111111111111111111", "positions_angstrom": [[8.967, 6.445, 8.424], [6.15, 7.286, 12.469], [2.116, 2.673, 11.879], [5.091, 6.736, 9.962], [9.405, 0.626, 8.31], [1.121, 8.199, 11.443], [9.351, 4.964, 10.564], [9.169, 3.607, 6.555], [5.308, 5.463, 5.596], [7.018, 4.829, 11.374], [7.36, 9.611, 12.738], [6.768, 10.162, 11.343], [5.719, 0.834, 11.632], [7.286, 8.563, 8.187], [1.901, 3.538, 7.837], [1.468, 9.775, 11.105], [8.033, 0.131, 10.453], [2.03, 4.365, 9.225], [9.437, 10.362, 9.702], [2.659, 9.708, 9.995], [4.008, 9.13, 7.676], [3.595, 4.765, 9.378], [6.119, 5.39, 8.029], [0.86, 5.498, 9.097], [3.136, 1.537, 11.304], [7.754, 7.78, 14.535], [3.455, 10.267, 8.672], [0.756, 2.276, 12.627], [2.238, 7.517, 12.383], [6.698, 5.622, 6.477], [3.082, 10.198, 5.514], [0.245, 0.196, 10.584], [2.336, 0.606, 7.848], [6.653, 8.388, 13.555], [7.866, 4.524, 6.13], [10.022, 0.705, 14.201], [9.377, 0.523, 6.683], [7.292, 7.122, 6.121], [1.704, 3.716, 6.234], [3.676, 7.601, 5.381], [1.979, 0.696, 6.253], [1.715, 10.271, 12.662], [5.81, 9.059, 10.634], [3.804, 6.419, 7.561], [4.608, 0.813, 9.195], [5.818, 3.974, 11.964], [6.228, 3.079, 13.266], [8.884, 2.026, 6.23], [8.414, 7.812, 9.098], [9.402, 3.874, 8.14], [4.685, 5.792, 8.752], [0.396, 0.261, 6.105], [1.714, 3.526, 10.572], [9.484, 3.818, 17.846], [2.661, 4.949, 5.671], [9.754, 5.168, 9.045], [0.123, 4.007, 5.872], [8.907, 6.139, 12.794], [10.369, 2.328, 13.971], [2.035, 5.926, 12.459], [7.932, 7.234, 10.547], [7.172, 8.71, 6.554], [8.262, 5.842, 11.373], [5.205, 3.079, 10.744], [8.358, 9.813, 6.184], [4.127, 9.036, 6.06], [3.829, 6.07, 5.978], [2.122, 2.226, 5.677], [5.183, 7.691, 11.23], [4.648, 1.559, 10.675], [5.762, 9.239, 5.888], [9.641, 8.802, 9.341], [10.122, 6.175, 15.244], [0.623, 2.68, 17.409], [2.273, 3.914, 18.036], [4.184, 8.977, 21.961], [0.682, 5.095, 23.441], [2.431, 1.14, 23.064], [7.613, 2.639, 17.922], [7.679, 3.733, 21.971], [5.986, 5.138, 19.394], [2.432, 6.392, 23.069], [9.422, 5.143, 21.489], [7.684, 7.54, 23.496], [9.42, -0.108, 21.478], [0.682, 7.538, 23.492], [9.1, 9.24, 17.568], [0.681, 3.729, 21.966], [7.766, 1.177, 19.36], [10.327, 9.062, 15.262], [2.692, 1.703, 17.05], [5.935, 7.862, 21.68], [5.928, 3.977, 17.721], [2.431, 5.142, 21.486], [0.82, 4.455, 19.751], [10.202, 7.467, 16.771], [7.679, 2.288, 23.493], [7.681, 8.978, 21.961], [9.428, 2.616, 21.677], [8.848, 0.027, 15.883], [9.431, 7.862, 21.677], [0.68, 8.978, 21.962], [7.676, -0.154, 23.435], [10.31, 6.729, 18.576], [7.262, 7.826, 18.258], [2.49, 9.42, 17.882], [9.427, 1.142, 23.063], [5.93, 2.616, 21.68], [2.278, 0.069, 19.407], [5.933, 5.144, 21.487], [0.596, 9.39, 19.869], [5.798, 9.3, 17.72], [9.416, 5.226, 19.371], [3.49, 5.682, 14.853], [4.183, -0.157, 23.434], [2.433, 2.613, 21.674], [0.682, 2.286, 23.486], [9.476, -0.017, 19.245], [5.929, -0.107, 21.476], [4.182, 7.537, 23.491], [7.653, 3.863, 19.722], [2.432, 7.863, 21.677], [7.624, 9.208, 19.771], [5.933, 6.392, 23.074], [4.018, 1.217, 19.486], [4.219, 2.765, 18.188], [5.93, 1.138, 23.064], [9.409, 1.252, 17.365], [4.172, 8.008, 16.312], [0.674, -0.155, 23.434], [5.86, 0.119, 19.336], [5.847, 1.532, 17.882], [3.488, 7.736, 18.342], [4.276, 0.404, 15.889], [7.695, 2.273, 15.801], [9.022, 3.094, 13.528], [7.678, 5.096, 23.451], [9.43, 6.393, 23.073], [4.178, 2.285, 23.493], [4.182, 3.729, 21.968], [2.429, -0.11, 21.481], [8.219, 6.889, 16.872], [4.182, 5.095, 23.443], [4.134, 9.081, 19.833], [5.387, 6.838, 18.505], [0.478, 2.802, 15.395], [2.12, 8.093, 13.976], [2.977, 0.709, 16.124], [1.792, 7.128, 16.684], [7.53, 3.318, 14.421], [7.392, 4.981, 14.918], [7.686, 6.38, 19.558], [2.593, 6.083, 19.015], [0.719, 1.35, 19.02], [7.011, 10.139, 15.682], [3.29, 5.008, 13.264], [1.941, 4.897, 19.006], [1.93, 0.245, 15.399], [2.912, 3.345, 13.139], [5.342, 9.534, 15.933], [2.887, 7.241, 15.371], [4.38, 3.907, 19.812], [3.707, 7.899, 11.87], [8.56, 6.219, 14.514], [5.294, 8.86, 14.284], [4.74, 5.118, 12.359], [0.968, 9.947, 14.225]]}, "run_times": ["melt and quench of 2 cells with the learned potential PET-MAD, 64 runs (167 atoms): 2,628 to 5,734 s each on 4 vCPUs (AMD EPYC, Intel Xeon).", "r²SCAN relaxation, 127 runs (167 atoms): 89 to 947 s each on 16 vCPUs (AMD EPYC, Intel Xeon).", "HSE06 single point, 4 runs (167 atoms): 550 to 1,149 s each on 16 vCPUs (AMD EPYC, Intel Xeon)."]}